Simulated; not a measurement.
{"formula": "C18H32CdN6O8", "space_group": "C2", "property": "point defect", "of": {"defect": "Cd vacancy"}, "method": {"name": "r²SCAN+rVV10 supercell at one k-point, searched from several starting structures in PBEsol, corrected for its size, and set against HSE06's band edges", "program": "VASP 6.6.1, with our DFT code for the band edges and the permittivity, and pydefect 0.10.1 for the correction"}, "notes": ["Charges from +2 to −2 were calculated, in a supercell of 130 atoms whose images lie 10.5 Å apart. There, at one mean-value k-point, away from Γ, VASP relaxed 14 defect structures with PBEsol, and then, with r²SCAN+rVV10, the best at each charge that the defect held. A relaxation stops, often at its first step in the second functional, once it is predicted to gain under 4 meV more in the first or 8 meV in the second, and that gain is counted. One that runs out of steps may have up to 50 meV left. The size correction (after Kumagai and Oba) uses a static permittivity of 3.1 to 3.9 by axis.", "Each charge's spin was chosen at a k-point that splits degenerate levels, and in PBEsol unless another came close there, so a higher one may be the true one. Only the nearest neighbours are listed, so longer bonds may be left out.", "The remaining notes are on the crystal's structure and ground state.", "The gap in r²SCAN+rVV10 is typically 20 to 30% too narrow, by our tests."], "caution": "Some of these results are doubtful; see the notes after them.", "values": {"stable_charges": null, "transition_levels": null, "formation_energy_with_fermi_level_at_valence_band_top_eV": null, "formation_energy_with_fermi_level_in_mid_gap_eV": null}, "structure": {"cell": {"a": 25.665, "b": 5.437, "c": 8.975, "beta": 107.25}, "sites": [["N", "4c", 0.045, 0, 0.9346], ["N", "4c", 0.1371, 0.5569, 0.5467], ["N", "4c", 0.154, 0.3014, 0.8255], ["H", "4c", 0.012, 0.1436, 0.6432], ["H", "4c", 0.0151, 0.8777, 0.8812], ["H", "4c", 0.0304, 0.8294, 0.6422], ["H", "4c", 0.0703, 0.0578, 0.5866], ["H", "4c", 0.0651, 0.9175, 0.0374], ["H", "4c", 0.0997, 0.854, 0.4088], ["H", "4c", 0.1123, 0.8956, 0.8612], ["H", "4c", 0.1278, 0.3761, 0.5488], ["H", "4c", 0.1485, 0.8117, 0.2111], ["H", "4c", 0.1674, 0.145, 0.7849], ["H", "4c", 0.1758, 0.6468, 0.9156], ["H", "4c", 0.1829, 0.5463, 0.307], ["H", "4c", 0.1952, 0.8384, 0.4007], ["H", "4c", 0.2334, 0.1347, 0.1544], ["H", "4c", 0.239, 0.9252, 0.0092], ["H", "4c", 0.2519, 0.3212, 0.7971], ["Cd", "2a", 0, 0.3339, 0], ["C", "4c", 0.0464, 0.0164, 0.6657], ["C", "4c", 0.0748, 0.5134, 0.2862], ["C", "4c", 0.0804, 0.0358, 0.8362], ["C", "4c", 0.1071, 0.2887, 0.8637], ["C", "4c", 0.1179, 0.6769, 0.3955], ["C", "4c", 0.1643, 0.7208, 0.3239], ["C", "4c", 0.1661, 0.6733, 0.6749], ["C", "4c", 0.1838, 0.5267, 0.8273], ["C", "4c", 0.2448, 0.4735, 0.8679], ["O", "4c", 0.0428, 0.6245, 0.1697], ["O", "4c", 0.0747, 0.2885, 0.3106], ["O", "4c", 0.0864, 0.4652, 0.9113], ["O", "4c", 0.1802, 0.8916, 0.6753]], "relaxed_in": "r²SCAN+rVV10", "starting_structure": "a measured one from the Crystallography Open Database"}, "ground_state": {"method": "r²SCAN+rVV10", "program": "our DFT code", "energy_above_hull_meV_per_atom": 110, "magnetic_order": "none"}, "notes_on_the_results": {"notes": ["The band edges are HSE06's, by our DFT code, 6.3 eV apart. Aligned by the mean electrostatic potential, HSE06's valence-band top lies 0.74 eV below r²SCAN+rVV10's, and its conduction-band bottom 0.47 eV above r²SCAN+rVV10's, whose gap is 5.07 eV with the supercell's settings. Unless it is said below, a deep level stays put while those edges move, so its depth changes by that edge's shift.", "The defect's levels aren't settled, since at a charge of +2, +1, 0 and −1 a run didn't finish or didn't settle, and at a charge of −2 the whole cell rearranged. Started from the same rearrangement, the perfect supercell gains nothing that matters in PBEsol, so the rearrangement is the defect's own, and reaches too far for this cell.", "The study goes on without counting those runs of the defect, so none of the numbers below is settled. That leaves no calculated state at a charge of +2, +1 and −2, though one there may be stable. It may lie far lower, so any formation energy below may be far too high, and any charge beyond those that were calculated is a guess. As the Fermi level rises through the gap, the defect's charge goes from 0 to −1. (0/−1) lies 0.69 eV above the valence-band top and 5.59 eV below the conduction-band bottom.", "At a charge of 0, with two unpaired electrons and 48% of the atoms' spin on two N, its 4 nearest O (at first 2.24 to 2.67 Å away) move about 0.05 Å outwards, and its 2 nearest N (at first 2.32 Å away) move about 0.05 Å inwards. At a charge of −1, with one unpaired electron and 84% of the atoms' spin on two N, one H atom nearby moves 2.3 Å, into the empty site, and then has 1 N at 1.03 Å, while 5 other H atoms move 1.1 to 2.0 Å.", "Formation energy, not settled: 3.62 eV with the Fermi level in mid-gap (6.07 eV at the valence-band top and 0.48 eV at the conduction-band bottom), with a chemical potential, counted from the element at 0 K, of −0.19 eV for Cd, in equilibrium with elemental C, solid Cd(OH)₂ from the Materials Project, solid NH₃·H₂O, solid CH₄ from the Materials Project and solid H₂O from the Materials Project. By these energies the crystal can't form from H₂, N₂ and O₂ at 1000 K and 1 bar (−0.71 eV for H, −1.03 eV for N and −1.10 eV for O), so, of the growths that its competing phases allow, the one that needs the least of those gases is taken, whether or not it is the best. These energies put the crystal 110 meV per atom above its competing phases of other formulas, so it is taken as level with them, which narrows the chemical potentials' range or fixes them.", "At a charge of 0 the defect can capture an electron from the conduction-band bottom, which frees 5.59 eV. Its luminescence isn't settled, since its levels aren't, so these numbers are only for information. The atoms then rearrange, by 13.1 amu^½ Å in mass-weighted distance, and give 1.75 eV to phonons, so the emission peaks at 3.84 eV. Of that relaxation, 0.26 eV is the correction for the cell's size, mostly for the ions' polarisation beyond it. The motion and its forces are only those within the cell. An atom moves by 1.5 Å or more, so that distance is too long if a like site lies nearer. By the forces that set off that motion, the phonons' mean energy is 53 meV, and so the Huang–Rhys factor is 33. That makes the band 0.72 eV wide at half its height in the cold, and 0.82 eV at 300 K. The two states' parabolas cross 2.1 eV up, which is the classical barrier to capture without light. Any error in HSE06's gap passes into these energies.", "At a charge of +2, +1, 0, −1 and −2 at least one starting structure didn't settle, or rearranged the whole cell, and is left out.", "These further numbers aren't settled. A state at a charge of −2 isn't counted, since the whole cell rearranged. If it is counted, then by r²SCAN+rVV10's own states, at 0, −1 and −2, (−1/−2) lies 2.33 eV below the conduction-band bottom."], "on_the_method": {"known_error": "This sort of defect wasn't checked systematically, but donors' levels deeper than 0.1 eV were 0.4 eV from measured ones on average, and anion vacancies' 0.6 eV; formation energies were 0.5 eV off for Schottky and Frenkel pairs, nearly all in halides, and a like calculation of neutral oxygen vacancies was 0.8 eV off."}}, "run_times": {"this_property": ["Our DFT code, r²SCAN single point, 2 runs (65 atoms): 12 s (15 k-points) and 27 s (80 k-points) on 16 vCPUs (AMD EPYC).", "Our DFT code, r²SCAN single point with band energies, 3 runs (65 atoms, 15 k-points): from 21 s (bands at 25 k-points) to 44 s (bands at 44 k-points) on 16 vCPUs (AMD EPYC), summing to 95 s.", "Our DFT code, HSE06 single point with band energies (65 atoms, 15 k-points, bands at 5 k-points): 6.6 min on 16 vCPUs (AMD EPYC).", "Our DFT code, r²SCAN single point with band energies (65 atoms, 36 k-points, bands at 4 k-points): 17 s on 16 vCPUs (AMD EPYC).", "Our DFT code, r²SCAN DFPT Γ-point phonons, permittivity and Born charges with their ground state (65 atoms, 15 k-points, further k-points of its own for the field's response): 3.5 min on 16 vCPUs (AMD EPYC).", "pydefect, finite-size charge corrections, 15 runs: 2 to 3 s each on 4 vCPUs, summing to 33 s.", "Its runs, timed or not, include those on the perfect crystal, and any on an element, but not those behind its hull of competing phases."]}}